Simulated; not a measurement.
{"formula": "NaOH", "space_group": "Pbcm", "property": "refractive index and optical absorption", "method": {"name": "r²SCAN by independent particles, moved to HSE06's gap, without excitons, local fields, phonons or spin–orbit coupling", "program": "dft", "known_error": "In our tests on 54 crystals with direct gaps over 1.2 eV, it missed the refractive index measured below the gap by 3% on average, while Abbe numbers were about a quarter too high, and absorption near the edge was often only half the measured."}, "notes": ["The remaining notes are on the crystal's structure and ground state.", "The gap in r²SCAN is typically 20 to 30% too narrow, by our tests."], "structure": {"cell": {"a": 3.129, "b": 5.934, "c": 6.124}, "sites": [["Na", "4c", 0.1636, 0.25, 0], ["O", "4d", 0.2894, 0.5724, 0.25], ["H", "4d", 0.4522, 0.9835, 0.25]], "relaxed_in": "r²SCAN", "starting_structure": "a calculated one from the Materials Project"}, "values": {"refractive_index_at_long_wavelengths": 1.5, "electronic_permittivity": 2.24, "refractive_index_at_589_nm": 1.51, "refractive_index_at_589_nm_by_polarisation": {"along a": 1.52, "along b": 1.51, "along c": 1.5}, "birefringence_at_long_wavelengths": 0.021, "birefringence_at_589_nm": 0.019, "abbe_number": 53, "onset_of_direct_absorption_at_1_per_μm_eV": 5.44, "onset_above_band_gap_eV": 0.06, "onset_of_direct_absorption_at_10_per_μm_eV": 6.54, "direct_absorption_at_589_nm_per_μm": 0, "efficiency_of_an_ideal_solar_cell_0.5_μm_thick_by_direct_absorption_percent": 0.0}, "measured": ["Measured on NaOH (orthorhombic, Cmcm): refractive index 1.472 (at 589 nm, greatest principal value).", "Measured on NaOH (orthorhombic, Cmcm): refractive index 1.47 (at 589 nm, middle principal value).", "Measured on NaOH (orthorhombic, Cmcm): refractive index 1.457 (at 589 nm, least principal value)."], "ground_state": {"method": "r²SCAN", "program": "dft", "energy_above_hull_meV_per_atom": 0, "magnetic_order": "none"}, "notes_on_the_results": {"notes": ["Every transition is moved up by 1.06 eV, which makes the least direct gap 5.38 eV, as in HSE06. That is also its band gap.", "The transition across r²SCAN's least direct gap, at Γ, is allowed: its Kane energy 2|p|²/m is 1.60 eV, as a mean over polarisations (0.00 along a, 4.8 along b and 0.00 along c).", "Some polarisation reaches 1 per μm at 5.39 eV, and at 6.49 eV all of them do, a spread of 1.10 eV. By axis, it is first reached at 6.49 eV along a, 5.39 eV along b and 5.72 eV along c.", "Up to 12 eV, the mean ε₂, smoothed by 0.1 eV, has a peak of 1.3 at 9.6 eV.", "The onsets share the error of HSE06's gap. In our tests on crystals other than halides to which it gave 4 to 6 eV, HSE06 missed 14 measured band gaps by 0.4 eV on average, nearly always too narrow, and 28 edges of absorption by as much, either way."]}, "run_times": {"this_property": ["HSE06 single point with band energies (12 atoms, 54 k-points, bands at 3 k-points): 8 s on 16 vCPUs (Intel Xeon).", "r²SCAN single point with independent-particle optics (12 atoms, 160 k-points, 80-point k-mesh for the optics, 61 bands, k·p interpolation between the k-points): 25 s on 4 vCPUs (AMD EPYC).", "r²SCAN single point with independent-particle optics (12 atoms, 160 k-points, 1 k-point for the optics, 19 empty bands): 8 s on 4 vCPUs (AMD EPYC).", "Together these used 4.3 vCPU-minutes."]}}